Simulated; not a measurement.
{"formula": "SiC", "space_group": "R3m", "property": "dielectric response", "method": {"name": "r²SCAN perturbation theory, at 0 K", "program": "our DFT code", "known_error": "In our tests against measurements, in r²SCAN, electronic permittivities of main-group and closed-shell compounds were typically 4% too high (65 crystals), and static ones under 20 were 4% off (85, mostly measured at room temperature)."}, "notes": ["The indices and the reflectance, at normal incidence, hold well below the gap and above the vibrations, and the polarisability is by Clausius and Mossotti's relation. A single permittivity is a mean over directions, and the single index and the reflectance follow from the mean electronic permittivity. The principal indices are listed lowest first, and the birefringence is their spread.", "Tensors have x along a and y in the plane of a and b, and a Born tensor is that of the atom at its site's listed position, with a row for each direction of the field. An element's sites are numbered in the structure's order.", "The listed frequencies are harmonic, at Γ and transverse, with each degenerate set given once. Stability away from Γ wasn't calculated.", "The static permittivity is for a cell that keeps its shape, so it leaves out any part from a piezoelectric strain.", "The remaining notes are on the crystal's structure and ground state.", "The gap in r²SCAN is typically 20 to 30% too narrow, by our tests."], "caution": "Some of these results are doubtful; see the notes after them.", "values": {"static_permittivity": 9.96, "electronic_permittivity": 6.62, "ionic_permittivity": 3.34, "refractive_index": 2.57, "principal_refractive_indices": [2.557, 2.557, 2.604], "birefringence": 0.047, "reflectance_below_the_gap": 0.194, "electronic_polarisability_Å3_per_formula_unit": 3.22, "static_permittivity_tensor": [[9.76, 0, 0], [0, 9.76, 0], [0, 0, 10.3]], "electronic_permittivity_tensor": [[6.54, 0, 0], [0, 6.54, 0], [0, 0, 6.78]], "born_charges_e": [{"site": "Si1", "mean": 2.75, "tensor": [[2.72, 0, 0], [0, 2.72, 0], [0, 0, 2.81]]}, {"site": "Si2", "mean": 2.77, "tensor": [[2.7, 0, 0], [0, 2.7, 0], [0, 0, 2.92]]}, {"site": "Si3", "mean": 2.78, "tensor": [[2.7, 0, 0], [0, 2.7, 0], [0, 0, 2.92]]}, {"site": "Si4", "mean": 2.78, "tensor": [[2.7, 0, 0], [0, 2.7, 0], [0, 0, 2.92]]}, {"site": "Si5", "mean": 2.78, "tensor": [[2.7, 0, 0], [0, 2.7, 0], [0, 0, 2.92]]}, {"site": "Si6", "mean": 2.78, "tensor": [[2.7, 0, 0], [0, 2.7, 0], [0, 0, 2.92]]}, {"site": "Si7", "mean": 2.78, "tensor": [[2.7, 0, 0], [0, 2.7, 0], [0, 0, 2.93]]}, {"site": "Si8", "mean": 2.78, "tensor": [[2.7, 0, 0], [0, 2.7, 0], [0, 0, 2.93]]}, {"site": "Si9", "mean": 2.78, "tensor": [[2.7, 0, 0], [0, 2.7, 0], [0, 0, 2.92]]}, {"site": "Si10", "mean": 2.68, "tensor": [[2.7, 0, 0], [0, 2.7, 0], [0, 0, 2.65]]}, {"site": "Si11", "mean": 2.68, "tensor": [[2.7, 0, 0], [0, 2.7, 0], [0, 0, 2.65]]}, {"site": "Si12", "mean": 2.68, "tensor": [[2.7, 0, 0], [0, 2.7, 0], [0, 0, 2.65]]}, {"site": "Si13", "mean": 2.68, "tensor": [[2.7, 0, 0], [0, 2.7, 0], [0, 0, 2.64]]}, {"site": "Si14", "mean": 2.68, "tensor": [[2.69, 0, 0], [0, 2.69, 0], [0, 0, 2.65]]}, {"site": "Si15", "mean": 2.68, "tensor": [[2.7, 0, 0], [0, 2.7, 0], [0, 0, 2.65]]}, {"site": "Si16", "mean": 2.68, "tensor": [[2.7, 0, 0], [0, 2.7, 0], [0, 0, 2.65]]}, {"site": "Si17", "mean": 2.68, "tensor": [[2.7, 0, 0], [0, 2.7, 0], [0, 0, 2.65]]}, {"site": "C1", "mean": -2.74, "tensor": [[-2.69, 0, 0], [0, -2.69, 0], [0, 0, -2.84]]}, {"site": "C2", "mean": -2.73, "tensor": [[-2.68, 0, 0], [0, -2.68, 0], [0, 0, -2.82]]}, {"site": "C3", "mean": -2.73, "tensor": [[-2.68, 0, 0], [0, -2.68, 0], [0, 0, -2.82]]}, {"site": "C4", "mean": -2.73, "tensor": [[-2.68, 0, 0], [0, -2.68, 0], [0, 0, -2.82]]}, {"site": "C5", "mean": -2.73, "tensor": [[-2.68, 0, 0], [0, -2.68, 0], [0, 0, -2.82]]}, {"site": "C6", "mean": -2.73, "tensor": [[-2.68, 0, 0], [0, -2.68, 0], [0, 0, -2.82]]}, {"site": "C7", "mean": -2.73, "tensor": [[-2.68, 0, 0], [0, -2.68, 0], [0, 0, -2.82]]}, {"site": "C8", "mean": -2.73, "tensor": [[-2.68, 0, 0], [0, -2.68, 0], [0, 0, -2.82]]}, {"site": "C9", "mean": -2.73, "tensor": [[-2.71, 0, 0], [0, -2.71, 0], [0, 0, -2.79]]}, {"site": "C10", "mean": -2.73, "tensor": [[-2.72, 0, 0], [0, -2.72, 0], [0, 0, -2.75]]}, {"site": "C11", "mean": -2.73, "tensor": [[-2.72, 0, 0], [0, -2.72, 0], [0, 0, -2.75]]}, {"site": "C12", "mean": -2.73, "tensor": [[-2.72, 0, 0], [0, -2.72, 0], [0, 0, -2.75]]}, {"site": "C13", "mean": -2.73, "tensor": [[-2.72, 0, 0], [0, -2.72, 0], [0, 0, -2.74]]}, {"site": "C14", "mean": -2.73, "tensor": [[-2.72, 0, 0], [0, -2.72, 0], [0, 0, -2.75]]}, {"site": "C15", "mean": -2.73, "tensor": [[-2.72, 0, 0], [0, -2.72, 0], [0, 0, -2.75]]}, {"site": "C16", "mean": -2.73, "tensor": [[-2.72, 0, 0], [0, -2.72, 0], [0, 0, -2.75]]}, {"site": "C17", "mean": -2.73, "tensor": [[-2.72, 0, 0], [0, -2.72, 0], [0, 0, -2.75]]}], "infrared_active_frequencies_cm-1": [56, 56, 104, 104, 109, 109, 155, 156, 193, 197, 204, 205, 225, 227, 248, 249, 263, 263, 270, 270, 300, 300, 386, 390, 465, 467, 531, 532, 581, 582, 610, 611, 769, 770, 771, 771, 774, 774, 777, 778, 785, 787, 788, 792, 792, 796, 796, 799, 800, 801, 847, 848, 862, 862, 884, 885, 907, 909, 928, 933, 948, 949, 961, 961, 969, 969], "permittivity_that_each_adds": [0.0, 0.0, 0.0, 0.0, 0.0, 0.0, 0.0, 0.0, 0.0, 0.0, 0.0, 0.0, 0.0, 0.0, 0.0, 0.0, 0.0, 0.0, 0.0, 0.0, 0.0, 0.0, 0.0, 0.0, 0.0, 0.0, 0.0, 0.0, 0.0, 0.0, 0.0, 0.0, 0.0, 0.0, 0.0, 0.0, 0.0, 0.0, 0.0, 0.0, 0.0, 1.18, 0.0, 0.0, 0.0, 0.0, 0.0, 0.0, 0.09, 2.05, 0.0, 0.0, 0.0, 0.0, 0.0, 0.0, 0.0, 0.0, 0.0, 0.0, 0.0, 0.0, 0.0, 0.0, 0.0, 0.0], "other_optical_frequencies_cm-1": [], "highest_polar_longitudinal_frequency_cm-1": 978}, "measured": ["Measured on SiC (3C, F-43m): electronic permittivity 6.38 (infrared transmission).", "Measured on SiC (phase not stated): electronic permittivity 6.6.", "Measured on SiC (phase not stated): electronic permittivity 6.52 (300 K).", "Measured on SiC (3-layer polytype, F-43m): highest zone-centre phonon 795 cm⁻¹ (Raman).", "Measured on SiC (phase not stated): refractive index 2.6 (at 1060 nm, 298 K).", "Measured on SiC (phase not stated): refractive index 2.64 (at 632 nm).", "Measured on SiC (6H, P63mc): refractive index 2.7.", "Measured on SiC (α (4H or 6H)): size of the birefringence 0.043 (single crystal, at 589 nm).", "Measured on SiC (phase not stated): static permittivity 10 (300 K).", "Measured on SiC (4H, P63mc): static permittivity 10 (298 K, undoped).", "Measured on SiC (cubic): static permittivity 9.72 (298 K, from infrared).", "Measured on SiC (phase not stated): zone-centre LO phonon 29.15 THz, or 972.3 cm⁻¹.", "Measured on SiC (phase not stated): zone-centre LO phonon 970 cm⁻¹ (infrared lattice spectrum).", "Measured on SiC (3C, F-43m): zone-centre LO phonon 971 cm⁻¹ (single crystal, 298 K, Raman)."], "structure": {"cell": {"a": 3.078, "c": 128.457}, "sites": [["Si", "3a", 0, 0, 0], ["Si", "3a", 0, 0, 0.0392], ["Si", "3a", 0, 0, 0.0784], ["Si", "3a", 0, 0, 0.1177], ["Si", "3a", 0, 0, 0.1569], ["Si", "3a", 0, 0, 0.1961], ["Si", "3a", 0, 0, 0.2353], ["Si", "3a", 0, 0, 0.2745], ["Si", "3a", 0, 0, 0.3138], ["Si", "3a", 0, 0, 0.3922], ["Si", "3a", 0, 0, 0.4706], ["Si", "3a", 0, 0, 0.549], ["Si", "3a", 0, 0, 0.6275], ["Si", "3a", 0, 0, 0.6863], ["Si", "3a", 0, 0, 0.7647], ["Si", "3a", 0, 0, 0.8432], ["Si", "3a", 0, 0, 0.9216], ["C", "3a", 0, 0, 0.0147], ["C", "3a", 0, 0, 0.0539], ["C", "3a", 0, 0, 0.0931], ["C", "3a", 0, 0, 0.1324], ["C", "3a", 0, 0, 0.1716], ["C", "3a", 0, 0, 0.2108], ["C", "3a", 0, 0, 0.25], ["C", "3a", 0, 0, 0.2892], ["C", "3a", 0, 0, 0.3285], ["C", "3a", 0, 0, 0.4069], ["C", "3a", 0, 0, 0.4854], ["C", "3a", 0, 0, 0.5638], ["C", "3a", 0, 0, 0.6422], ["C", "3a", 0, 0, 0.701], ["C", "3a", 0, 0, 0.7795], ["C", "3a", 0, 0, 0.8579], ["C", "3a", 0, 0, 0.9363]], "relaxed_in": "r²SCAN", "starting_structure": "a measured one from the Crystallography Open Database"}, "ground_state": {"method": "r²SCAN", "program": "our DFT code", "energy_above_hull_meV_per_atom": 0, "magnetic_order": "none"}, "notes_on_the_results": {"notes": ["The k-mesh may be coarse for the vibrations. It wasn't refined further, since a small error in their forces would change the static permittivity by under 4%.", "Of the 3.34 that the ions add to the mean permittivity, 2.05 comes from the vibration at 801 cm⁻¹ (kinetic energy 70% C and 30% Si) and 1.18 from that at 787 cm⁻¹ (70% C and 30% Si). The polar vibrations' mean frequency, weighted by what each adds and taken over inverse squares, is 796 cm⁻¹.", "The lowest optical vibration's kinetic energy is 70% Si and 30% C, and the highest one's 70% C and 30% Si.", "The remaining notes are on the crystal's structure and ground state.", "Another structure of this formula is level with the crystal within the error of its estimate. The estimate rests on a stored DFT result in VASP's r²SCAN, shifted by a fit to the scale of our DFT code's r²SCAN. Only the shift depends on a structure that a learned potential relaxed."]}, "run_times": {"this_property": ["Our DFT code, r²SCAN DFPT Γ-point phonons, permittivity and Born charges with their ground state (34 atoms, 64 k-points, further k-points of its own for the field's response): 3.0 min on 16 vCPUs (AMD EPYC)."]}}